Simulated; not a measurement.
{"formula": "Ni2ZrGe", "space_group": "P6_3/mmc", "property": "relaxed structure and formation energy", "method": {"name": "r²SCAN", "program": "dft", "known_error": "On magnetic metals in our tests, it missed measured formation enthalpies by 0.08 eV per atom and volumes by 2% on average. Its competing phases and elements may have used any of our builds. Put on one zero, their energies agreed within 0.13 meV per atom in nine of ten, but about one magnetic run in fifty ended in another state."}, "notes": ["A learned potential took the relaxation's first steps, and DFT finished it. No distortion of lower symmetry was looked for, except any that an order of spins or orbitals brings, so the crystal may be unstable against one.", "The hull is built from a list of measured and predicted phases of these elements, in the same method. Most of those were relaxed by a learned potential and then loosely by DFT, which in a few left the potential's cell as it was.", "In our tests the cohesive energies of 22 transition metals missed by 0.4 eV per atom on average, and a compound carries its elements' errors in proportion.", "The states at the Fermi level are averaged over about 0.1 eV.", "Our list of phases has no other structure of this formula, so none was compared."], "caution": "Some of these results are doubtful; see the notes after them.", "structure": {"cell": {"a": 4.029, "c": 8.104}, "sites": [["Ni", "4f", "1/3", "2/3", 0.5847], ["Zr", "2c", "1/3", "2/3", 0.25], ["Ge", "2a", 0, 0, 0]], "relaxed_in": "r²SCAN", "before_relaxation": {"source": "a calculated one from the Alexandria database", "space_group": "P6_3/mmc", "cell": {"a": 4.072, "c": 8.158}, "sites": [["Ni", "4f", "1/3", "2/3", 0.5854], ["Zr", "2c", "1/3", "2/3", 0.25], ["Ge", "2a", 0, 0, 0]]}}, "values": {"formation_energy_eV_per_atom": -0.636, "energy_above_hull_meV_per_atom": 32, "cohesive_energy_eV_per_atom": 5.36, "band_gap_eV": 0.0, "states_at_fermi_level_per_eV_per_atom": 0.64, "unenhanced_sommerfeld_coefficient_mJ_per_K2_per_mol_of_atoms": 1.52, "density_g_per_cm3": 8.2, "volume_Å3_per_atom": 14.24, "magnetic_order": "ferromagnetic", "kind_of_order_is_decided_in_this_method": false, "net_moment_μB_per_formula_unit": 0.27, "dimensions_of_bonding": 3, "is_polar": false, "nearest_neighbours_Å": {"Ni–Ge": 2.43, "Ni–Zr": 2.68}, "neighbours": {"Ni": "3 Ge at 2.43 Å, 4 Ni (1 at 2.68 and 3 at 2.70 Å) and 4 Zr (3 at 2.68 and 1 at 2.71 Å)", "Zr": "8 Ni (6 at 2.68 and 2 at 2.71 Å) and 6 Ge at 3.08 Å", "Ge": "6 Ni at 2.43 Å and 6 Zr at 3.08 Å"}, "lowest_mixture_of_other_formulas": [{"formula": "Zr6Ni16Ge7", "space_group": "Fm-3m", "share_of_atoms": 0.604, "formation_energy_eV_per_atom": -0.603, "structure_is_from": "the Materials Project"}, {"formula": "ZrNiGe", "space_group": "F-43m", "share_of_atoms": 0.312, "formation_energy_eV_per_atom": -0.855, "structure_is_by_analogy": true}, {"formula": "ZrNi3", "space_group": "P6_3/mmc", "share_of_atoms": 0.083, "formation_energy_eV_per_atom": -0.441, "structure_is_from": "the Materials Project"}], "energy_above_that_mixture_meV_per_atom": 32}, "notes_on_the_results": {"notes": ["The formation energy is relative to ferromagnetic fcc Ni, ω-Zr (lower in r²SCAN than its usual form) and diamond Ge.", "The relaxed crystal is itself among the listed phases, one from Alexandria.", "The magnetic order is undecided, since the lowest states are too close to rank with confidence. DFT often gives a metal weak moments that the real one lacks, so this one's may not be real."]}, "run_times": {"relaxation_and_ground_state": ["The learned potential PET-OMat, first guess at the structure, which DFT may not use (8 atoms): 10 s on 4 vCPUs (AMD EPYC).", "r²SCAN single point, 9 runs (8 atoms): from 4 s (108 k-points, spin-polarised) to 36 s (405 k-points, spin-polarised, light settings) on 4 vCPUs, summing to 2.0 min.", "r²SCAN single point, 3 runs (spin-polarised, light settings): from 6 s (8 atoms, 405 k-points) to 35 s (16 atoms, 250 k-points) on 16 vCPUs (AMD EPYC), summing to 58 s.", "r²SCAN relaxation (8 atoms, 405 k-points, spin-polarised, 5 steps): 17 s on 4 vCPUs (Intel Xeon 6975P-C).", "r²SCAN single point with band energies (8 atoms, 864 k-points, bands at 158 k-points, spin-polarised): 32 s on 16 vCPUs (Intel Xeon).", "Together these used 34 vCPU-minutes."]}}